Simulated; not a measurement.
{"formula": "Mg2HgF6", "space_group": "P-31m", "property": "relaxed structure and formation energy", "method": {"name": "r²SCAN", "program": "dft", "known_error": "On oxides and halides in our tests, it missed measured formation enthalpies by 0.07 eV per atom and volumes by 1% on average. Its competing phases and elements may have used any of our builds. Put on one zero, their energies agreed within 0.13 meV per atom in nine of ten, but about one magnetic run in fifty ended in another state."}, "notes": ["A learned potential took the relaxation's first steps, and DFT finished it. No distortion of lower symmetry was looked for, except any that an order of spins or orbitals brings, so the crystal may be unstable against one.", "The values with spin–orbit coupling rest on a further run, with no atom moved. All the others leave it out.", "The hull is built from a list of measured and predicted phases of these elements, in the same method. Most of those were relaxed by a learned potential and then loosely by DFT, which in a few left the potential's cell as it was.", "The formation energy is relative to hcp Mg, solid Hg and F₂ molecules.", "Our list of phases has no other structure of this formula, so none was compared.", "The gap of a halide in r²SCAN is typically 25 to 35% too narrow, by our tests.", "With spin–orbit coupling a gap in r²SCAN is usually too narrow, so it needn't be nearer the real one than the gap without."], "values": {"formation_energy_eV_per_atom": -3.06, "energy_above_hull_meV_per_atom": 35, "cohesive_energy_eV_per_atom": 4.08, "band_gap_eV": 3.6, "gap_is_direct": false, "least_direct_gap_eV": 4.29, "density_g_per_cm3": 5.28, "volume_Å3_per_atom": 12.69, "magnetic_order": "none", "formation_energy_with_spin_orbit_eV_per_atom": -3.052, "band_gap_with_spin_orbit_eV": 3.49, "least_direct_gap_with_spin_orbit_eV": 4.09, "dimensions_of_bonding": 3, "is_polar": false, "nearest_neighbours_Å": {"Mg–F": 1.98, "Hg–F": 2.32}, "neighbours": {"Mg": "6 F at 1.98 Å [MgF₆ octahedron, angles 81 to 94°]", "Hg": "6 F at 2.32 Å [HgF₆ octahedron]", "F": "2 Mg at 1.98 Å (99° apart) and 1 Hg at 2.32 Å"}, "shortest_distances_of_other_pairs_Å": {"Mg–Mg": 3.02, "Mg–Hg": 3.86}, "lowest_mixture_of_other_formulas": [{"formula": "MgF2", "space_group": "P4_2/mnm", "share_of_atoms": 0.667, "formation_energy_eV_per_atom": -3.835, "structure_is_from": "the Materials Project"}, {"formula": "HgF2", "space_group": "Fm-3m", "share_of_atoms": 0.333, "formation_energy_eV_per_atom": -1.614, "structure_is_from": "the Materials Project"}], "energy_above_that_mixture_meV_per_atom": 35}, "structure": {"cell": {"a": 5.236, "c": 4.81}, "sites": [["Mg", "2c", "1/3", "2/3", 0], ["Hg", "1b", 0, 0, 0.5], ["F", "6k", 0.3614, 0, 0.2197]], "relaxed_in": "r²SCAN", "before_relaxation": {"source": "a calculated one from the Alexandria database", "space_group": "P-31m", "cell": {"a": 5.322, "c": 4.89}, "sites": [["Mg", "2c", "1/3", "2/3", 0], ["Hg", "1b", 0, 0, 0.5], ["F", "6k", 0.3612, 0, 0.2183]]}}, "notes_on_the_results": {"notes": ["Through its 6 F, Mg shares edges with 3 Mg, and corners with 6 Hg. Through its 6 F, Hg shares corners with 12 Mg.", "The relaxed crystal is itself among the listed phases, one from Alexandria.", "No moments survive from a start with parallel spins.", "The band gap is indirect, from M to Γ. The least direct gap lies at a point near k = (0.03, 0.02, 0.04). Here k is in the reciprocal axes of the conventional cell."]}, "run_times": {"relaxation_and_ground_state": ["The learned potential PET-MAD, first guess at the structure, which DFT may not use (9 atoms): 13 s on 4 vCPUs (AMD EPYC).", "r²SCAN single point, 3 runs (9 atoms): from 3 s (4×4×4 k-mesh) to 8 s (392 k-points) on 4 vCPUs, summing to 18 s.", "r²SCAN relaxation (9 atoms, 96 k-points, 6 steps): 5 s on 4 vCPUs (AMD EPYC 9R45).", "r²SCAN single point with band energies, 5 runs (9 atoms, 96 k-points): from 3 s (bands at 21 k-points) to 10 s (bands at 82 k-points) on 4 vCPUs, summing to 27 s.", "r²SCAN+SOC single point with band energies (9 atoms, 4×4×4 k-mesh, bands at 10 k-points): 6 s on 4 vCPUs (AMD EPYC 9R45).", "r²SCAN+SOC single point with band energies (9 atoms, 4×4×4 k-mesh, with a search for the band edges over many further k-points): 6 s on 16 vCPUs (Intel Xeon 6975P-C).", "Together these used 6.2 vCPU-minutes."]}}